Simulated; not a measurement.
{"formula": "Ge2SeS", "space_group": "Pmc2_1", "property": "lattice thermal conductivity", "of": {"temperature_K": 300}, "method": {"name": "the phonons' Boltzmann equation with three-phonon, four-phonon and isotope scattering, and wave-like tunnelling between branches, on forces from r²SCAN+rVV10", "program": "The DFT code, phono3py 4.13 and FourPhonon 1.3, with our own scripts for the force constants", "known_error": "In our test of r²SCAN+rVV10 near 300 K on 14 crystals of layers or chains, and none of molecules, it was typically a factor of 1.4 from the measured value, and mostly too high."}, "notes": ["Se and S are ordered here on sites with like surroundings, over which a real sample may mix them at random. The conductivity is the ordered model's. Scattering by disorder is left out, so the disordered alloy's may be several times lower, above all where it mixes unlike masses.", "The conductivity is a mean over directions, for the perfect lattice as it is at 0 K, whether or not that survives to this temperature.", "The force constants were fitted to the forces in 178 randomly displaced supercells, with Born charges found by perturbation theory with r²SCAN.", "Across weak bonds the value is the least sure: in three layered crystals, other random supercells moved it by 11 to 24%, and the ratio of the best direction to the worst by up to 37%.", "The strongest bonds set the cubic forces' share, which says little of a loosely held atom.", "The carriers' medians are weighted by the heat that each mode carries, and that of the free path needn't be the product of the other two. These medians follow whichever modes still carry the heat, so more scattering can raise them.", "The carriers' speed along a direction is only its part that way, and the figures that name no direction are of the mean.", "Branches are counted from the lowest at each wavevector.", "The phonons' mesh has 1,275 wavevectors, and a listed mode's share of the heat is that of all its equivalent wavevectors together. The modes nearest Γ also stand for the longer waves that the mesh misses, so their shares, and those of the lowest frequencies, depend on the mesh.", "Tunnelling between branches is in the conductivity, and is left out of the shares of the heat and of the medians. Tunnelling isn't calculated again for any figure in grains, with one isotope or without four-phonon scattering.", "The grains' walls are taken to scatter every phonon.", "Wavevectors q are in the reciprocal axes of the conventional cell.", "The remaining notes are on the crystal's structure and ground state.", "The gap in r²SCAN+rVV10 is typically 20 to 30% too narrow, by our tests."], "structure": {"cell": {"a": 3.703, "b": 4.499, "c": 10.748}, "sites": [["Ge", "2a", 0, 0.1086, 0], ["Ge", "2b", 0.5, 0.3558, 0.2485], ["Se", "2a", 0, 0.2617, 0.7685], ["S", "2b", 0.5, 0.2392, 0.4682]], "relaxed_in": "r²SCAN+rVV10", "starting_structure": "a calculated one from the Materials Project"}, "values": {"conductivity_W_per_m_K": 4.8, "conductivity_by_axis_W_per_m_K": {"a": 9.5, "b": 3.4, "c": 1.6}, "isotopically_pure_conductivity_W_per_m_K": 5.0, "conductivity_in_100_nm_grains_W_per_m_K": 3.5, "lattice_thermal_diffusivity_mm2_per_s": 2.8, "isochoric_heat_capacity_MJ_per_m3_K": 1.75, "heat_carriers": {"median_free_path_nm": 28, "median_speed_km_per_s": 1.9, "median_lifetime_ps": 14, "percent_of_heat_capacity_that_carries_half_the_heat": 2.5}, "heat_carriers_along_the_best_direction": {"median_speed_km_per_s": 1.7, "median_lifetime_ps": 12, "percent_of_heat_capacity_that_carries_half_the_heat": 2.2}, "heat_carriers_along_the_worst_direction": {"median_speed_km_per_s": 1.3, "median_lifetime_ps": 30, "percent_of_heat_capacity_that_carries_half_the_heat": 0.23}, "frequency_below_which_heat_is_carried_cm-1": {"50%": 50, "90%": 105}, "percent_of_heat_by_frequency_cm-1": {"0 to 20": 13, "20 to 40": 24, "40 to 60": 24, "60 to 80": 17, "80 to 100": 11, "100 to 120": 6, "120 to 140": 2, "over 140": 5}, "percent_of_heat_by_branch": {"1": 18, "2": 18, "3": 16, "4": 7, "5": 14, "6": 9, "7 to 24": 18}, "modes_that_carry_the_most_heat": [{"branch": 3, "at": "q = (1/17, 0, 0)", "equivalent_wavevectors": 2, "frequency_cm-1": 23, "speed_km_per_s": 4.3, "lifetime_ps": 79, "percent_of_heat": 2.1}, {"branch": 3, "at": "q = (1/17, 1/15, 1/5)", "equivalent_wavevectors": 8, "frequency_cm-1": 36, "speed_km_per_s": 3.6, "lifetime_ps": 23, "percent_of_heat": 1.5}, {"branch": 3, "at": "q = (1/17, 1/15, 0)", "equivalent_wavevectors": 4, "frequency_cm-1": 33, "speed_km_per_s": 4.3, "lifetime_ps": 30, "percent_of_heat": 1.4}, {"branch": 2, "at": "q = (1/17, 0, 0)", "equivalent_wavevectors": 2, "frequency_cm-1": 17, "speed_km_per_s": 3.1, "lifetime_ps": 98, "percent_of_heat": 1.4}, {"branch": 3, "at": "q = (1/17, 0, 1/5)", "equivalent_wavevectors": 4, "frequency_cm-1": 29, "speed_km_per_s": 3.6, "lifetime_ps": 39, "percent_of_heat": 1.4}, {"branch": 3, "at": "q = (0, 0, 1/5)", "equivalent_wavevectors": 2, "frequency_cm-1": 19, "speed_km_per_s": 3.0, "lifetime_ps": 68, "percent_of_heat": 1.1}, {"branch": 3, "at": "q = (0, 1/15, 0)", "equivalent_wavevectors": 2, "frequency_cm-1": 14, "speed_km_per_s": 2.8, "lifetime_ps": 93, "percent_of_heat": 1.1}, {"branch": 2, "at": "q = (0, 1/15, 0)", "equivalent_wavevectors": 2, "frequency_cm-1": 14, "speed_km_per_s": 2.8, "lifetime_ps": 93, "percent_of_heat": 1.1}], "heat_capacity_weighted_anharmonic_linewidth_percent_of_frequency": 1.2, "cubic_forces_at_classical_thermal_displacements_percent_of_harmonic": 19, "four_phonon_percent_of_heat_carrying_phonons_scattering": 11, "tunnelling_percent_of_conductivity": 3}, "ground_state": {"method": "r²SCAN+rVV10", "program": "dft", "energy_above_hull_meV_per_atom": 31, "magnetic_order": "none"}, "notes_on_the_results": {"notes": ["The conductivity would be 14% higher without four-phonon scattering, and 6% lower in the relaxation-time approximation.", "Our own correction for the longest sound waves, which phono3py's mesh samples poorly, gives 8% of the conductivity.", "A separate calculation of its harmonic spectrum, by frozen waves, found no imaginary mode at its own wavevectors."]}, "run_times": {"this_property": ["Drawing of randomly displaced supercells: 1 s on 4 vCPUs (AMD EPYC).", "r²SCAN+rVV10 single point, 144 runs: from 7 s (32 atoms, 2×2×2 k-mesh) to 21 s (40 atoms, 18 k-points) on 16 vCPUs (AMD EPYC), summing to 28 min.", "r²SCAN+rVV10 single point, 38 runs (24 atoms, 12 k-points): 11 to 23 s each on 4 vCPUs (AMD EPYC), summing to 12 min.", "r²SCAN DFPT permittivity and Born charges with their ground state (8 atoms, 120 k-points, 360-point k-mesh for the density and further k-points of its own for the field's response): 6.0 min on 4 vCPUs (Intel Xeon Platinum 8488C).", "phono3py and FourPhonon, phonon Boltzmann transport with three-phonon scattering and randomly sampled four-phonon processes, after a fit of force constants to given forces (8 atoms, 1,275 three-phonon q-points): 2.6 min on 16 vCPUs (Intel Xeon).", "Together these used 9.2 vCPU-hours."]}}